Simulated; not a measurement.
{"formula": "Cs2NiMnS4", "space_group": "Fddd", "property": "magnetocrystalline anisotropy and orbital moments", "method": {"name": "r²SCAN with spin–orbit coupling, in the projected form, by second variation, summed by tetrahedra", "program": "dft", "known_error": "On 20 ferromagnetic metals in our tests, given their measured structures and orders, it had the measured easy direction for 16 and the anisotropy constant within a factor of two for 10, but another order can reverse its sign. r²SCAN has no unique form for spins that can tilt. On 60 random magnets with small cells, in the DFT code but with smearing, older PAW data and coarser k-meshes, the spin–orbit part in its multicollinear form, which we trust less, differed from the projected form's by a median of 21%, and had the other sign for 6. In the projected form, second variation came within 10% of self-consistent runs for 56 of the 58 of those that had both."}, "notes": ["The anisotropy is for 0 K, and includes the dipolar energy. We haven't tested the orbital moments against measurements.", "The remaining notes are on the crystal's structure and ground state.", "Without a U, r²SCAN+rVV10 can turn an insulating sulfide or selenide with moments into a metal, as r²SCAN did GaV₄S₈ in our tests, though most such metals had no gap in HSE06 either.", "r²SCAN+rVV10 can give a metal moments that are too large, or that the real one lacks, and can choose the wrong order."], "caution": "The crystal's structure or ground state is in some doubt; see the notes after the results.", "structure": {"origin_choice": 2, "cell": {"a": 5.502, "b": 13.53, "c": 24.192}, "sites": [["Cs", "16g", 0.125, 0.125, 0.3013], ["Ni", "8a", 0.125, 0.125, 0.125], ["Mn", "8b", 0.125, 0.125, 0.625], ["S", "32h", 0.1227, 0.2856, 0.825]], "relaxed_in": "r²SCAN+rVV10", "starting_structure": "a calculated one from the Alexandria database"}, "values": {"anisotropy_constant_MJ_per_m3": 0.065, "anisotropy_energy_meV_per_magnetic_atom": 0.045, "easy_axis": "b", "hard_axis": "a", "direction_is_clear_of_the_k_point_error": true, "orbital_moments_μB": {"spins along b": {"Ni": 0.077, "Mn": 0.003}, "spins along c": {"Ni": 0.074, "Mn": 0.003}}}, "ground_state": {"method": "r²SCAN+rVV10", "program": "dft", "energy_above_hull_meV_per_atom": 44, "magnetic_order": "antiferromagnetic", "kind_of_order_is_decided_in_this_method": false}, "notes_on_the_results": {"notes": ["In the calculated order, spins are opposed in all of the Mn–Ni pairs at 2.75 Å. The real crystal's pattern can be another.", "Spin–orbit coupling is added to the collinear state by second variation. In r²SCAN the spin moments within atomic spheres are Ni ±1.15, Mn ±2.78, S ±0.14 μB. The magnetic atoms are taken to be those of Ni and Mn.", "The easiest direction is b. Spins along c cost 0.045 meV per magnetic atom more, and along a, the hardest, 0.055. The barrier between the first two is K = 0.065 MJ/m³, to within about 0.002 from the k-points and how they are summed.", "In meV per magnetic atom, the energy along c less that along b is made of +0.048 from spin–orbit coupling in second variation with smearing, −0.003 from removing the smearing and +0.001 from the dipolar fields between the atoms (without a sample's shape). Half the change in each element's spin–orbit energy is Cs +0.005, Ni +0.048, Mn +0.000, S −0.006. That splits what two elements cause together equally between them, and would add up to the first part if second order were exact.", "Orbital moments are means over a site's atoms, projected on orthogonalised (Löwdin) atomic orbitals, in second variation, and positive where parallel to the atom's spin.", "The dipolar part is summed over the spin density of the run without spin–orbit coupling. It leaves out each atom's field on itself, taking an atom to be all the points that lie nearest to it.", "In its projected form, r²SCAN sees the spin density only along the direction that is being tested, so a tilt of the spins away from that direction has no exchange field.", "The finest k-mesh has 960 points. The directions' energies are summed on it by tetrahedra, which have no smearing but converge more slowly with the k-mesh. The density, the spin and orbital moments and the elements' shares have a Gaussian smearing of 0.1 eV. The PAW data and the cutoff, of 528 eV, are the defaults of the DFT code.", "The remaining notes are on the crystal's structure and ground state.", "The magnetic order is undecided, since the lowest states are too close to rank with confidence."]}, "run_times": {"this_property": ["r²SCAN single point (16 atoms, 120 k-points, spin-polarised): 38 s on 8 vCPUs (Intel Xeon).", "NumPy and SciPy, dipolar sum over the spin density: 12 s on 8 vCPUs (Intel Xeon).", "r²SCAN single point with force-theorem magnetic anisotropy, continued from the converged state, 2 runs (16 atoms, 120 k-points, spin-polarised): 84 s and 5.5 min (960-point k-mesh for the non-self-consistent bands) on 8 vCPUs (Intel Xeon).", "Together these used 62 vCPU-minutes."]}}